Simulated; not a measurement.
{"formula": "EuIr2B2", "space_group": "Fddd", "property": "magnetic ground state among collinear orders", "method": {"name": "r²SCAN", "program": "dft", "known_error": "On compounds whose moments are Eu's in our tests, it told rightly whether a magnet has a net moment or is an antiferromagnet in 40 of 65, gave a net moment to 25 of the 51 antiferromagnets, and gave moments to all 6 that have no magnetic order. Its competing phases and elements may have used one too. Put on one zero, their energies agreed within 0.13 meV per atom in nine of ten, but about one magnetic run in fifty ended in another state."}, "notes": ["The moments are spins alone, and a site's is that within a sphere whose radius is about 0.4 of its atom's shortest bond.", "The values with spin–orbit coupling rest on a further run, with no atom moved and the spins started along c. All the others leave it out.", "The polarisation is averaged over about 0.1 eV.", "Eu's filled 4f levels lie too high, and can add states of one spin at the Fermi level, so the polarisation may be far too large.", "r²SCAN puts Eu's filled 4f levels too high, which narrows the gap of a compound of divalent Eu or closes it, and its volume can be 5% too small. It also binds trivalent Eu too weakly, by about 0.6 eV for each Eu atom beyond its usual error, in our test against measurement.", "r²SCAN can choose the wrong magnetic order in a metal."], "caution": "Some of these results are doubtful; see the notes after them.", "values": {"magnetic_order": "ferromagnetic", "kind_of_order_is_decided_in_this_method": true, "net_moment_μB_per_formula_unit": 6.87, "magnetisation_T": 1.07, "site_moments_μB": {"Eu": 6.71}, "spin_polarisation_at_fermi_level_percent": 63, "with_spin_orbit": {"sizes_of_spin_moments_μB": {"Eu": 6.66}, "net_spin_moment_μB_per_formula_unit": 6.84}, "without_it_on_the_same_k_points": {"sizes_of_spin_moments_μB": {"Eu": 6.71}, "net_spin_moment_μB_per_formula_unit": 6.9}, "list_of_orders": [{"order": "parallel spins", "energy_meV_per_magnetic_atom": 0}, {"order": "spins opposed in half of the Eu–Eu pairs at 3.85 Å, none at 5.56 Å and all at 6.12 Å", "energy_meV_per_magnetic_atom": 9.0}, {"order": "spins opposed in half of the Eu–Eu pairs at 3.85 Å, all at 5.56 Å and all at 6.12 Å", "energy_meV_per_magnetic_atom": 11.0}, {"order": "spins opposed in 3/4 of the Eu–Eu pairs at 3.85 Å, half at 5.56 Å and half at 6.12 Å", "energy_meV_per_magnetic_atom": 11.6}, {"order": "spins opposed in all of the Eu–Eu pairs at 3.85 Å, none at 5.56 Å and none at 6.12 Å", "energy_meV_per_magnetic_atom": 16.1}]}, "structure": {"origin_choice": 2, "cell": {"a": 6.041, "b": 9.346, "c": 10.639}, "sites": [["Eu", "8a", 0.125, 0.125, 0.125], ["Ir", "16g", 0.125, 0.125, 0.4941], ["B", "16f", 0.125, 0.4483, 0.125]], "relaxed_in": "r²SCAN", "starting_structure": "a measured one from the Crystallography Open Database"}, "ground_state": {"method": "r²SCAN", "program": "dft", "energy_above_hull_meV_per_atom": 0}, "notes_on_the_results": {"notes": ["By their coarse meshes of k-points, the list's energies can be several meV off.", "This is the lowest state found from seven collinear starts. The list's distances and energies, per Eu, are from rougher runs with fewer k-points, on the structure relaxed from parallel spins. With the full k-points, and relaxed only where that promised a gain, the best other state lies 8.1 meV per Eu higher. The list leaves out further states, from +13.0 up.", "Spin–orbit coupling takes the ground state's density of states at the Fermi level from 0.36 to 0.61 per eV per atom. So large a change may come from a sharp peak, and is then unreliable."]}}